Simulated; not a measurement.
{"formula": "SrUO4", "space_group": "R-3m", "property": "dielectric response", "method": {"name": "r²SCAN perturbation theory, at 0 K", "program": "dft", "known_error": "In our tests against measurements, in r²SCAN, electronic permittivities over 5, in transition metals' compounds, were typically 16% too high (12 crystals), and static ones under 20 in those compounds were 13% off (10, mostly measured at room temperature), but no tested crystal had Pa or a heavier actinide."}, "notes": ["The indices and the reflectance, at normal incidence, hold well below the gap and above the vibrations, and the polarisability is by Clausius and Mossotti's relation. A single permittivity is a mean over directions, and the single index and the reflectance follow from the mean electronic permittivity. The principal indices are listed lowest first, and the birefringence is their spread.", "Tensors have x along a and y in the plane of a and b, and a Born tensor is that of the atom at its site's listed position, with a row for each direction of the field. An element's sites are numbered in the structure's order.", "The listed frequencies are harmonic, at Γ and transverse, with each degenerate set given once. Stability away from Γ wasn't calculated.", "The values leave out spin–orbit coupling.", "The remaining notes are on the crystal's structure and ground state.", "Where empty 5f levels set the gap, that in r²SCAN can be far narrower than a hybrid functional's, and we haven't tested it against measurement.", "With spin–orbit coupling a gap in r²SCAN is usually too narrow, so it needn't be nearer the real one than the gap without."], "values": {"static_permittivity": 19.3, "electronic_permittivity": 5.63, "ionic_permittivity": 13.7, "refractive_index": 2.37, "principal_refractive_indices": [2.119, 2.489, 2.489], "birefringence": 0.37, "reflectance_below_the_gap": 0.166, "electronic_polarisability_Å3_per_formula_unit": 11.9, "static_permittivity_tensor": [[22.5, 0, 0], [0, 22.5, 0], [0, 0, 12.8]], "electronic_permittivity_tensor": [[6.2, 0, 0], [0, 6.2, 0], [0, 0, 4.49]], "born_charges_e": [{"site": "Sr", "mean": 2.73, "tensor": [[2.28, 0, 0], [0, 2.28, 0], [0, 0, 3.63]]}, {"site": "U", "mean": 6.88, "tensor": [[7.49, 0, 0], [0, 7.49, 0], [0, 0, 5.65]]}, {"site": "O1", "mean": -2.65, "tensor": [[-3.5, 0, 0], [0, -3.5, 0], [0, 0, -0.96]]}, {"site": "O2", "mean": -2.15, "tensor": [[-1.39, 0, 0], [0, -1.39, 0], [0, 0, -3.68]]}], "infrared_active_frequencies_cm-1": [126, 183, 277, 372, 379, 551], "permittivity_that_each_adds": [0.31, 1.56, 10.5, 0.08, 0.03, 1.19], "other_optical_frequencies_cm-1": [342, 362, 508, 688], "highest_polar_longitudinal_frequency_cm-1": 751}, "structure": {"cell": {"a": 3.921, "c": 18.556}, "sites": [["Sr", "3a", 0, 0, 0], ["U", "3b", 0, 0, 0.5], ["O", "6c", 0, 0, 0.1402], ["O", "6c", 0, 0, 0.3938]], "relaxed_in": "r²SCAN", "starting_structure": "a calculated one from the Materials Project"}, "ground_state": {"method": "r²SCAN", "program": "dft", "energy_above_hull_meV_per_atom": 0, "magnetic_order": "none"}, "notes_on_the_results": {"notes": ["Of the 13.7 that the ions add to the mean permittivity, 10.5 comes from the vibration at 277 cm⁻¹ (kinetic energy 84% O), 1.56 from that at 183 cm⁻¹ (76% Sr and 14% U) and 1.19 from that at 551 cm⁻¹ (85% O and 14% U). The lowest vibration that adds 0.1 or more is at 126 cm⁻¹ (68% Sr and 30% U), and adds 0.31. The polar vibrations' mean frequency, weighted by what each adds and taken over inverse squares, is 257 cm⁻¹.", "The lowest optical vibration's kinetic energy is 68% Sr and 30% U, and the highest one's 100% O.", "The structure's symmetry forbids piezoelectricity."]}, "run_times": {"this_property": ["r²SCAN DFPT Γ-point phonons, permittivity and Born charges with their ground state (6 atoms, 196 k-points, 256-point k-mesh for the field's response in a reduced basis, 576-point k-mesh for the sum of the electric susceptibility): 91 s on 16 vCPUs (AMD EPYC)."]}}